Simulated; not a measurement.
{"formula": "Na2Ga2Te3Se", "space_group": "C2", "property": "spin–orbit splittings at the band edges", "method": {"name": "r²SCAN with spin–orbit coupling", "program": "dft", "known_error": "In our tests on 11 semiconductors with no atom heavier than tellurium, r²SCAN's split-off energies were typically 5% under the measured ones (in Carrier and Wei, arXiv:cond-mat/0403409), while its gaps are usually too narrow, and its spin splittings have had only one test against measurement (Sakano et al., arXiv:1205.3005)."}, "notes": ["The bands, and so the gap, were made self-consistent with spin–orbit coupling, with no atom moved.", "Coordinates of k are in the reciprocal axes of the conventional cell.", "The remaining notes are on the crystal's structure and ground state.", "The gap in r²SCAN+rVV10 is typically 20 to 30% too narrow, by our tests.", "With spin–orbit coupling a gap in r²SCAN+rVV10 is usually too narrow, so it needn't be nearer the real one than the gap without."], "caution": "Some of these results are doubtful; see the notes after them.", "structure": {"cell": {"a": 11.927, "b": 7.109, "c": 6.978, "beta": 123.35}, "sites": [["Na", "4c", 0.1032, 0, 0.8426], ["Ga", "4c", 0.1216, 0.4724, 0.3802], ["Te", "2a", 0, 0.6686, 0], ["Te", "4c", 0.2488, 0.7243, 0.7019], ["Se", "2b", 0, 0.2904, 0.5]], "relaxed_in": "r²SCAN+rVV10", "starting_structure": "a calculated one from the Open Quantum Materials Database"}, "values": {"r²SCAN_gap_without_the_coupling_eV": 2.1, "r²SCAN_gap_with_the_coupling_eV": 1.98, "valence_top_at": "near k = (0, 0.04, 0)", "conduction_bottom_at": "Γ", "valence_spin_splitting_meV": 21, "valence_spin_splitting_coefficient_α_eV_Å": 0.3, "conduction_spin_splitting_meV": 0, "conduction_spin_splitting_coefficient_α_eV_Å": 0.19}, "ground_state": {"method": "r²SCAN+rVV10", "program": "dft", "energy_above_hull_meV_per_atom": 20, "magnetic_order": "none"}, "notes_on_the_results": {"notes": ["Without the coupling, the valence edge at Γ has three levels within 616 meV. With it, the second pair of levels there lies 470 meV lower than the first, and the third 1.09 eV lower. The closest fit to one threefold level has a split-off energy of 737 meV. That doesn't count as a value, since levels so far apart may be unrelated, and fit by chance.", "Without the coupling, the conduction edge isn't a threefold level that lies clear of the other bands, so it gets no split-off energy.", "Spins at the valence edge: the band's two branches lie 21 meV apart. The edge lies 0.037 Å⁻¹ from Γ, where time reversal makes them meet, and 2.9 meV higher than the band there. Near Γ they part by 2αk, with a linear coefficient α of 0.30 eV Å across [1 0 0] and next to nothing along it. The spins turn the opposite way to k as k goes round the point, in Dresselhaus's pattern. Their component along any one axis makes up at most 50% of their squared length, with each direction of k weighted by its splitting squared. Rashba's pattern makes up 12% of the spins' squared length, with the same weights.", "Spins at the conduction edge: the band's two branches lie within 1 meV of each other. Near Γ they part by 2αk, with a linear coefficient α of 0.19 eV Å roughly along [1 0 1], 0.10 roughly along [0 0 1], and next to nothing at right angles to both. The spins circle round the point at right angles to k, in Rashba's pattern. Their component along any one axis makes up at most 77% of their squared length, with each direction of k weighted by its splitting squared. Rashba's pattern makes up 90% of the spins' squared length, with the same weights."]}, "run_times": {"this_property": ["r²SCAN single point, 2 runs (8 atoms): 21 s (48 k-points) and 53 s (180 k-points) on 4 vCPUs (Intel Xeon).", "r²SCAN single point with band energies, 2 runs (8 atoms, 48 k-points): 24 s (bands at 5 k-points) and 56 s (bands at 68 k-points) on 4 vCPUs (Intel Xeon).", "r²SCAN+SOC single point with band energies (8 atoms, 48 k-points, with a search for the band edges over many further k-points): 56 s on 16 vCPUs (Intel Xeon).", "Together these used 25 vCPU-minutes."]}}